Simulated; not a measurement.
{"formula": "W3P", "space_group": "I-42m", "property": "optical response and colour of a metal", "method": {"name": "r²SCAN", "program": "dft", "known_error": "In our tests on 21 metals, its reflectance near 633 nm missed the measured one by 4 percentage points in the median, but by 19 to 28 in copper, TiN and AuAl₂, and in an earlier test by 38 in VN."}, "notes": ["The spectrum is that of independent particles, without local fields or spin–orbit coupling. The free electrons' damping isn't calculated, but taken as 0.1 eV. The transitions between bands are smeared by 0.1 eV, and their lifetimes, which would smooth peaks and dips, are left out.", "A reflectance is a flat surface's at normal incidence, and the colour is that of its mirror reflection in daylight. They and ε are means over polarisations. The film is free-standing and has that mean ε, and the sunlight is AM1.5G. The sphere is far smaller than the wavelength, and a value for a range is a mean over photon energy.", "The lowest plasmon is taken as the first energy at which ε₁ rises through zero with an ε₂ under 2, or under 5 if that zero is sharp."], "structure": {"cell": {"a": 9.824, "c": 4.822}, "sites": [["W", "8f", 0.3542, 0, 0], ["W", "8i", 0.0938, 0.0938, 0.2336], ["W", "8i", 0.1997, 0.1997, 0.7285], ["P", "8g", 0.2921, 0, 0.5]], "relaxed_in": "r²SCAN", "starting_structure": "a calculated one from the Materials Project"}, "values": {"unscreened_plasma_energy_of_free_electrons_eV": 2.84, "least_unscreened_plasma_energy_over_polarisations_eV": 2.62, "polarisation_of_plasmon_and_onset": "along c", "lowest_plasmon_eV": null, "interband_onset_eV": null, "reflectance_percent": {"450 nm": 58, "550 nm": 57, "633 nm": 62, "650 nm": 63}, "permittivity_at_633_nm": {"ε1": -2.8, "ε2": 32}, "interband_ε2": {"0.5 eV": 118, "0.75 eV": 69, "1 eV": 48, "1.25 eV": 45, "1.5 eV": 44, "2 eV": 31, "3 eV": 21, "5 eV": 14}, "plasmonic_quality_−ε1/ε2_at_633_nm": 0.09, "colour_CIELAB": {"L*": 81, "a*": 3, "b*": 1, "C*": 3}, "sunlight_absorbed_by_an_opaque_piece_percent": 37, "daylight_through_a_10_nm_film_percent": 16, "width_of_hyperbolic_range_eV": 0.0, "absorption_of_a_small_sphere_in_water_um2_per_um3": {"400 to 700 nm": 10, "700 to 1350 nm": 3.1}, "mean_interband_ε2_from_800_to_2500_nm": 60}, "ground_state": {"method": "r²SCAN", "program": "dft", "energy_above_hull_meV_per_atom": 104, "magnetic_order": "none"}, "notes_on_the_results": {"notes": ["The free electrons' plasma energy is 2.84 eV (2.6 across c and 3.2 along c). The plasmon is given for light polarised along c, where the crystal conducts best. That polarisation's ε₁ first rises through zero at 1.08 eV, but with an ε₂ of 45 that is too damped to count as a plasmon. That polarisation has no plasmon up to 24 eV.", "For light polarised along c, the ε₂ of the transitions between bands is already over 1 at 0.3 eV, the lowest energy that is looked at, so no onset is given.", "At 633 nm, depending on the polarisation, it reflects 63% across c and 61% along c, a contrast of 2 points.", "The absorption of a small sphere of it in water has no strong, clear peak between 0.5 and 5 eV, but rises to 38 μm² per μm³ by 5 eV. The sphere's plasmon needs ε₁ near −3.5 and a small ε₂.", "From 4.35 eV to 4.68 eV, ε₁ is negative for one polarisation and positive for another, and that is the widest of several such stretches. But to count as hyperbolic it has to be larger in size than ε₂ in both, and no such range is 0.05 eV wide. Within that stretch it comes nearest at 4.52 eV, where ε is −0.83 + 14i across c and 0.74 + 14i along c.", "The remaining notes are on the crystal's structure and ground state.", "The crystal's relaxation began in space group I-4 with 16 atoms in the primitive cell, and ended within 0.03 Å of the higher symmetry of space group I-42m."]}, "run_times": {"this_property": ["r²SCAN single point with independent-particle optics (16 atoms, 320 k-points, 132 empty bands): 67 min on 16 vCPUs (AMD EPYC)."]}}